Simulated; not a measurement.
{"formula": "K3(SeO4)F", "space_group": "I4/mcm", "property": "point defect", "of": {"defect": "interstitial H"}, "method": {"name": "HSE06 supercell at one k-point, with the atoms held where r²SCAN left them after a search in PBEsol, and corrected for its size", "program": "VASP 6.6.1, with our DFT code for the band gap and the permittivities, and pydefect 0.10.1 for the correction", "known_error": "Hydrogen's levels were 0.09 eV from measured ones on average in eight semiconductors, though in wide gaps it came out deep where a shallow state is also seen."}, "notes": ["Charges from +1 to −1 were calculated, in a supercell of 72 atoms whose images lie 10.3 Å apart. There, at one mean-value k-point, away from Γ, VASP relaxed eleven defect structures with PBEsol, and then, with r²SCAN, the best at each charge that the defect held. A relaxation stops, often at its first step in the second functional, once it is predicted to gain under 4 meV more in the first or 8 meV in the second, and that gain is counted. One that runs out of steps may have up to 50 meV left. The size correction (after Kumagai and Oba) uses a static permittivity of 6.5 to 8.8 by axis.", "Only its likeliest places were calculated, so a lower one may have been missed. Only the nearest neighbours are listed, so longer bonds may be left out.", "The remaining notes are on the crystal's structure and ground state.", "The gap in r²SCAN is typically 20 to 30% too narrow, by our tests."], "caution": "Some of these results are doubtful; see the notes after them.", "structure": {"cell": {"a": 7.282, "c": 11.429}, "sites": [["K", "4a", 0, 0, 0.25], ["K", "8h", 0.1875, 0.6875, 0], ["Se", "4b", 0, 0.5, 0.25], ["O", "16l", 0.1286, 0.6286, 0.3356], ["F", "4c", 0, 0, 0]], "relaxed_in": "r²SCAN", "starting_structure": "a calculated one from the Materials Project"}, "values": {"host_band_gap_eV": 6.21, "stable_charges": [1, -1], "transition_levels": [{"charges": "+1/-1", "above_valence_band_eV": 3.89, "below_conduction_band_eV": 2.32}]}, "ground_state": {"method": "r²SCAN", "program": "our DFT code", "energy_above_hull_meV_per_atom": 0, "magnetic_order": "none"}, "notes_on_the_results": {"notes": ["VASP then ran HSE06 on four of the defect's structures and on the perfect cell, with the atoms held. Those are the states that were stable in r²SCAN or might become so, and the hybrid hasn't tested any other charge. The valence-band top is the perfect cell's highest level, moved by r²SCAN's step from its k-point to the true top, and the gap of 6.2 eV is HSE06's by our DFT code.", "As the Fermi level rises through the gap, the defect's charge goes from +1 to −1. (+1/−1) lies 3.89 eV above the valence-band top and 2.32 eV below the conduction-band bottom. It takes more than one electron at once (negative U), and there the charge 0 lies 0.20 eV higher.", "Counting from the valence-band top, the study from r²SCAN's energies, in the same gap, has (+1/−1) at 3.75 eV.", "At a charge of +1, it has 1 F at 1.11 Å and 1 O at 1.26 Å, and one F atom has moved 0.9 Å towards it. At a charge of −1, it has 1 O at 0.99 Å, and one O atom has moved 1.0 Å towards it.", "At a charge of −1, HSE06 leaves a force of 0.7 eV/Å, net of any in the perfect cell, on an atom, so that state might gain up to some tenths of an eV by relaxing.", "In r²SCAN the lowest state at a charge of −1 came from the proton's own structure, and lies 1.88 eV below the best from the other starting structures.", "HSE06 often makes so wide a gap too narrow, by a few tenths of an eV or, in the widest, by over 2 eV, so levels may lie further from one edge or both than is given, and one just inside the true gap may be missed."]}, "run_times": {"this_property": ["Our DFT code, r²SCAN single point (18 atoms, 32 k-points): 11 s on 4 vCPUs (Intel Xeon).", "Our DFT code, HSE06 single point (18 atoms, 16 k-points): 21 s on 16 vCPUs (Intel Xeon).", "Our DFT code, r²SCAN single point with band energies (18 atoms, 75 k-points, bands at 4 k-points): 14 s on 4 vCPUs (Intel Xeon).", "Our DFT code, r²SCAN DFPT Γ-point phonons, permittivity and Born charges with their ground state (18 atoms, 32 k-points, further k-points of its own for the field's response): 17 s on 16 vCPUs (AMD EPYC).", "pydefect, finite-size charge corrections, 15 runs: 2 to 4 s each on 4 vCPUs, summing to 44 s.", "Its runs, timed or not, include those on the perfect crystal, and the semilocal search for the defect's structures."]}}